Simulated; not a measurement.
{"material": "amorphous Al₀.₆Si₀.₄O₁.₂₄N₀.₃₁ on 4H-SiC", "family": "amorphous insulators on GaN and silicon carbide", "design": {"channel": "4H-SiC", "host": "Al", "guest": "Si", "share": 0.4, "nitrogen": 0.2}, "what": "one cell of amorphous Al₀.₆Si₀.₄O₁.₂₄N₀.₃₁", "formula": "Al29N15O59Si19", "method": "Quenched from the melt with the learned potential PET-MAD, which also gave the vibrations, and relaxed with its cell in r²SCAN (our DFT code). The gap with vibrations is from one snapshot, so its difference from the gap at rest is noisy. A gap is at Γ. It passes over one filled level for every 20 anions, and up to as many empty ones that are spread over fewer than ten atoms. The optical permittivity is from r²SCAN in VASP.", "check_against_measurements": {"summary": "Barriers for holes were compared with 18 photoemission values from three groups, mostly of simple oxides on GaN. A change of insulator within one group's values was 0.63 eV off, against 1.03 eV for predicting no change, but among the metal oxides alone it was hardly better than predicting no change. Barriers for electrons failed the same check (1.6 eV off, no better than no change), and oxynitrides, the interface's own dipole and the other properties are unchecked.", "properties": {"barrier for holes": {"bar": "missed, with an error in a change of 0.63 eV, where 0.5 was allowed and predicting no change gives 1.03", "least_change_taken_as_resolved": "0.65 eV"}}, "failed": {"barrier for electrons": "an error in a change of 1.63 eV, against a bar of 0.50 and 1.60 for predicting no change"}}, "known_limit": "Against 12 measured cases on GaN and SiC, ten of this method's conduction edges were within about 0.8 eV, as often high as low. MgO's was about 3 eV too low, and that of an oxide of Al and Ti 1.5 eV too high. So a change in the barrier for electrons between insulators was no better than predicting none.", "caveats": ["By our own rule, a cell is partly crystallised if its cations' strongest Bragg peak is over half a perfect crystal's. Glassy ones have 0.15 to 0.4 of it, and some lie between.", "The hybrid's gaps of these glasses can miss those of real films by about 2 eV either way. Silica's is 9.9 eV against a measured 8.9 (Afanas'ev and Stesmans, 2000), and MgO's barriers on GaN are 2.3 eV for holes and 0.1 for electrons, against a measured 1.2 and 2.8 (Supardan and colleagues, 2019)."], "quench_ps": 13.8, "partly_crystallised": false, "density_g_cm3": 2.691, "optical_permittivity_zz": 2.696, "gap_ev": {"r2scan": 3.717, "hse06": 4.678, "dielectric_dependent_pbe0": 6.529, "dielectric_dependent_pbe0_with_vibrations": 6.149}, "cations": {"Al": {"anions_around": 4.31, "median_bond_angstrom": 1.826}, "Si": {"anions_around": 4.053, "median_bond_angstrom": 1.662}}, "largest_force_left_ev_angstrom": 0.014, "structure_from_learned_potential": {"lattice_angstrom": [[11.514, 0.0, 0.0], [0.0, 11.514, 0.0], [0.0, 0.0, 11.514]], "sites_fractional": [["O", 0.6394, 0.19, 0.6135], ["O", 0.4474, 0.0841, 0.2827], ["N", 0.7984, 0.2226, 0.9485], ["O", 0.1984, 0.7402, 0.5489], ["O", 0.786, 0.5512, 0.3021], ["O", 0.7781, 0.3237, 0.2106], ["O", 0.1859, 0.386, 0.2863], ["Si", 0.0505, 0.9248, 0.8698], ["N", 0.5302, 0.9114, 0.1416], ["O", 0.0162, 0.0, 0.7575], ["O", 0.529, 0.4988, 0.4145], ["N", 0.6802, 0.3716, 0.8493], ["N", 0.3319, 0.5714, 0.6578], ["N", 0.5788, 0.9798, 0.6391], ["Al", 0.913, 0.1131, 0.4676], ["O", 0.1523, 0.5715, 0.2022], ["Al", 0.2819, 0.8292, 0.9181], ["Al", 0.7152, 0.054, 0.6421], ["Si", 0.9678, 0.2995, 0.631], ["Si", 0.1073, 0.8879, 0.0985], ["O", 0.4368, 0.1334, 0.5023], ["Si", 0.4704, 0.5978, 0.3326], ["Si", 0.5092, 0.1068, 0.6194], ["Al", 0.2838, 0.4638, 0.1756], ["Si", 0.85, 0.4409, 0.2255], ["Si", 0.721, 0.6766, 0.653], ["Al", 0.4069, 0.9985, 0.0823], ["O", 0.1048, 0.9261, 0.2419], ["N", 0.5994, 0.245, 0.3726], ["Al", 0.2808, 0.8734, 0.5144], ["Al", 0.0901, 0.5106, 0.3368], ["Al", 0.1153, 0.8081, 0.665], ["O", 0.2827, 0.9367, 0.3807], ["O", 0.3996, 0.5362, 0.2351], ["Si", 0.4064, 0.2835, 0.0035], ["Si", 0.4678, 0.1927, 0.3742], ["Al", 0.1105, 0.079, 0.6591], ["N", 0.7086, 0.0391, 0.2552], ["O", 0.8657, 0.2769, 0.7258], ["O", 0.1726, 0.5058, 0.4985], ["Si", 0.2007, 0.604, 0.6009], ["N", 0.1939, 0.7877, 0.0462], ["Al", 0.8449, 0.8029, 0.0169], ["N", 0.3673, 0.3188, 0.8647], ["Si", 0.92, 0.5479, 0.9772], ["O", 0.5156, 0.66, 0.0289], ["Al", 0.4648, 0.0665, 0.872], ["N", 0.0046, 0.1649, 0.5804], ["O", 0.8953, 0.4916, 0.1045], ["N", 0.8453, 0.8033, 0.3641], ["Si", 0.4086, 0.6156, 0.954], ["Al", 0.5555, 0.9805, 0.2883], ["O", 0.7006, 0.598, 0.7637], ["Al", 0.746, 0.6991, 0.2753], ["Al", 0.6014, 0.4868, 0.7853], ["O", 0.3567, 0.7127, 0.8703], ["O", 0.0808, 0.3719, 0.6902], ["O", 0.199, 0.1628, 0.7479], ["O", 0.3275, 0.3367, 0.1027], ["Si", 0.2288, 0.2666, 0.3494], ["O", 0.8222, 0.6305, 0.558], ["O", 0.5788, 0.6795, 0.2733], ["Al", 0.5617, 0.8535, 0.5504], ["Al", 0.5718, 0.7514, 0.1308], ["O", 0.72, 0.4375, 0.5045], ["O", 0.3166, 0.3461, 0.6653], ["O", 0.9706, 0.8204, 0.6132], ["O", 0.0947, 0.6263, 0.696], ["Al", 0.8762, 0.8908, 0.7248], ["Al", 0.8702, 0.5025, 0.4543], ["O", 0.9326, 0.3957, 0.5391], ["O", 0.6104, 0.8993, 0.4096], ["O", 0.7756, 0.9551, 0.999], ["O", 0.3032, 0.5622, 0.0348], ["O", 0.4114, 0.8256, 0.5778], ["Si", 0.6515, 0.2617, 0.9412], ["O", 0.7962, 0.0203, 0.7651], ["O", 0.8424, 0.6615, 0.9666], ["Al", 0.9203, 0.7306, 0.4913], ["O", 0.8126, 0.2181, 0.4222], ["Si", 0.6006, 0.5133, 0.5317], ["O", 0.186, 0.2646, 0.4803], ["O", 0.9251, 0.0171, 0.3496], ["Si", 0.2256, 0.0075, 0.277], ["O", 0.2733, 0.988, 0.1473], ["O", 0.8044, 0.011, 0.5275], ["O", 0.458, 0.5204, 0.8528], ["Si", 0.3209, 0.2296, 0.7572], ["O", 0.9312, 0.8473, 0.8733], ["Al", 0.0702, 0.4972, 0.8051], ["O", 0.2165, 0.4832, 0.8334], ["N", 0.7318, 0.7833, 0.1394], ["Al", 0.4249, 0.6682, 0.5723], ["O", 0.1595, 0.8464, 0.8155], ["Al", 0.7257, 0.203, 0.2875], ["O", 0.6118, 0.1165, 0.9016], ["O", 0.9559, 0.4285, 0.3191], ["N", 0.4248, 0.1294, 0.7348], ["O", 0.4071, 0.1366, 0.0047], ["N", 0.9241, 0.4485, 0.868], ["O", 0.1882, 0.1402, 0.2972], ["O", 0.5485, 0.4517, 0.6452], ["O", 0.3892, 0.9413, 0.9321], ["Al", 0.1669, 0.6334, 0.0615], ["Al", 0.6947, 0.9415, 0.1279], ["Al", 0.9531, 0.8897, 0.2741], ["Al", 0.6897, 0.2823, 0.4947], ["O", 0.9933, 0.6146, 0.4213], ["Al", 0.7665, 0.0747, 0.9044], ["O", 0.3671, 0.2838, 0.3447], ["N", 0.5937, 0.6705, 0.5681], ["Si", 0.8274, 0.3375, 0.849], ["O", 0.084, 0.9838, 0.9921], ["O", 0.394, 0.6739, 0.4213], ["O", 0.7535, 0.8089, 0.6806], ["Si", 0.339, 0.4559, 0.7751], ["Al", 0.7669, 0.95, 0.3875], ["O", 0.965, 0.8435, 0.1217], ["O", 0.1792, 0.947, 0.6049], ["Al", 0.1906, 0.3724, 0.579], ["O", 0.0584, 0.5872, 0.9631], ["O", 0.5481, 0.3008, 0.0291]]}, "structure_after_r2scan": {"lattice_angstrom": [[11.777, -0.189, 0.139], [-0.189, 11.305, 0.067], [0.139, 0.067, 11.452]], "sites_fractional": [["O", 0.6396, 0.1888, 0.6129], ["O", 0.4538, 0.0803, 0.2812], ["N", 0.789, 0.2271, 0.9545], ["O", 0.2002, 0.7402, 0.5477], ["O", 0.7928, 0.5516, 0.3044], ["O", 0.7832, 0.3258, 0.2074], ["O", 0.1899, 0.3818, 0.2975], ["Si", 0.0521, 0.9292, 0.8659], ["N", 0.5351, 0.9092, 0.1404], ["O", 0.0175, 0.0047, 0.753], ["O", 0.5259, 0.4944, 0.4195], ["N", 0.6799, 0.373, 0.8446], ["N", 0.3279, 0.5717, 0.6575], ["N", 0.577, 0.9761, 0.647], ["Al", 0.9095, 0.1201, 0.4638], ["O", 0.1542, 0.5659, 0.2055], ["Al", 0.2768, 0.8302, 0.9163], ["Al", 0.7137, 0.0505, 0.6428], ["Si", 0.9645, 0.3005, 0.634], ["Si", 0.1018, 0.8867, 0.0944], ["O", 0.4423, 0.1257, 0.5029], ["Si", 0.4722, 0.5913, 0.3325], ["Si", 0.511, 0.1038, 0.6217], ["Al", 0.2834, 0.4612, 0.1783], ["Si", 0.8575, 0.4426, 0.2289], ["Si", 0.7181, 0.6832, 0.6525], ["Al", 0.4124, 0.9939, 0.0856], ["O", 0.1018, 0.9274, 0.2375], ["N", 0.6016, 0.2454, 0.3695], ["Al", 0.2821, 0.8769, 0.5149], ["Al", 0.0907, 0.5079, 0.344], ["Al", 0.1131, 0.8055, 0.6629], ["O", 0.2779, 0.9304, 0.3764], ["O", 0.4013, 0.5299, 0.236], ["Si", 0.4046, 0.282, 0.0042], ["Si", 0.4718, 0.1897, 0.3731], ["Al", 0.1113, 0.0845, 0.6483], ["N", 0.7106, 0.0395, 0.2527], ["O", 0.8667, 0.2711, 0.7333], ["O", 0.1695, 0.5017, 0.502], ["Si", 0.2004, 0.6032, 0.6023], ["N", 0.1879, 0.787, 0.0458], ["Al", 0.8448, 0.8049, 0.0149], ["N", 0.3643, 0.3174, 0.8657], ["Si", 0.925, 0.5494, 0.9779], ["O", 0.5113, 0.6632, 0.0249], ["Al", 0.4656, 0.0636, 0.8715], ["N", 0.0024, 0.1696, 0.575], ["O", 0.9094, 0.4967, 0.1096], ["N", 0.8439, 0.8054, 0.3618], ["Si", 0.4049, 0.618, 0.953], ["Al", 0.5597, 0.9793, 0.287], ["O", 0.6918, 0.6055, 0.7659], ["Al", 0.7465, 0.6978, 0.2739], ["Al", 0.5964, 0.4872, 0.7875], ["O", 0.3493, 0.7124, 0.8696], ["O", 0.0787, 0.3704, 0.6907], ["O", 0.2005, 0.1608, 0.7423], ["O", 0.3267, 0.333, 0.1053], ["Si", 0.2365, 0.2611, 0.3556], ["O", 0.8175, 0.6348, 0.558], ["O", 0.5828, 0.6709, 0.2714], ["Al", 0.559, 0.8539, 0.5509], ["Al", 0.5744, 0.7477, 0.1293], ["O", 0.715, 0.4412, 0.5054], ["O", 0.3178, 0.3472, 0.6667], ["O", 0.9725, 0.8219, 0.6118], ["O", 0.0965, 0.6271, 0.6991], ["Al", 0.881, 0.8976, 0.7241], ["Al", 0.8681, 0.5057, 0.4586], ["O", 0.923, 0.4012, 0.5494], ["O", 0.6116, 0.8993, 0.4102], ["O", 0.7771, 0.9566, 0.9952], ["O", 0.3011, 0.5612, 0.0378], ["O", 0.4099, 0.8275, 0.5732], ["Si", 0.6473, 0.2629, 0.9407], ["O", 0.7981, 0.0253, 0.7628], ["O", 0.8475, 0.6607, 0.968], ["Al", 0.9191, 0.7353, 0.4897], ["O", 0.8097, 0.2229, 0.4206], ["Si", 0.5979, 0.5146, 0.534], ["O", 0.2008, 0.2513, 0.4906], ["O", 0.9243, 0.0256, 0.344], ["Si", 0.2245, 0.0034, 0.274], ["O", 0.2788, 0.9865, 0.1473], ["O", 0.801, 0.013, 0.5244], ["O", 0.4532, 0.5227, 0.8515], ["Si", 0.322, 0.2266, 0.7571], ["O", 0.9325, 0.8507, 0.8726], ["Al", 0.0714, 0.4963, 0.8084], ["O", 0.2135, 0.4778, 0.835], ["N", 0.7314, 0.782, 0.1368], ["Al", 0.4232, 0.6678, 0.5692], ["O", 0.158, 0.8501, 0.8128], ["Al", 0.7271, 0.2037, 0.2856], ["O", 0.61, 0.115, 0.8997], ["O", 0.9568, 0.4268, 0.3247], ["N", 0.4246, 0.1282, 0.7356], ["O", 0.4096, 0.1339, 0.005], ["N", 0.9237, 0.4499, 0.8687], ["O", 0.1908, 0.1375, 0.298], ["O", 0.544, 0.4512, 0.6488], ["O", 0.3909, 0.9363, 0.9344], ["Al", 0.1663, 0.6287, 0.0626], ["Al", 0.6964, 0.9419, 0.125], ["Al", 0.9506, 0.8965, 0.2709], ["Al", 0.6881, 0.2833, 0.492], ["O", 0.9938, 0.6176, 0.4257], ["Al", 0.7635, 0.0782, 0.9017], ["O", 0.3722, 0.2788, 0.3457], ["N", 0.593, 0.6747, 0.5676], ["Si", 0.8237, 0.3403, 0.8505], ["O", 0.0873, 0.9874, 0.9887], ["O", 0.3984, 0.6712, 0.4184], ["O", 0.7586, 0.8158, 0.6797], ["Si", 0.3353, 0.456, 0.7763], ["Al", 0.7661, 0.9515, 0.3849], ["O", 0.9617, 0.8461, 0.1196], ["O", 0.1784, 0.95, 0.6002], ["Al", 0.1926, 0.3655, 0.5842], ["O", 0.0623, 0.5862, 0.9605], ["O", 0.5438, 0.305, 0.0257]]}, "run_times": ["r²SCAN and HSE06 on the channel's crystal in our DFT code (8 atoms): 8 s on 16 vCPUs (Intel Xeon).", "melt, quench and vibrations of the glass with PET-MAD, 6 runs (122 atoms): 1,473 to 1,569 s each on 4 vCPUs (Intel Xeon).", "r²SCAN relaxation of the glass in our DFT code, 6 runs (122 atoms): 117 to 403 s each on 16 vCPUs (AMD EPYC, Intel Xeon).", "levels of the glass in our DFT code, once with HSE06 and twice with dielectric-dependent PBE0, 6 runs (122 atoms): 204 to 504 s each on 16 vCPUs (Intel Xeon).", "melt and quench of the insulator on the channel with PET-MAD, 10 runs (294 atoms): 1,216 to 2,300 s each on 16 vCPUs (AMD EPYC, Intel Xeon).", "r²SCAN relaxation of the stack in our DFT code, 10 runs (390 atoms): 156 to 381 s each on 16 vCPUs (AMD EPYC, Intel Xeon)."]}